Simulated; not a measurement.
{"formula": "Nb3SeBr7", "space_group": "P3m1", "property": "band gap", "method": {"name": "HSE06, without phonons or spin–orbit coupling, but for the values that name the coupling", "program": "dft", "known_error": "We have no test on such crystals, and in our tests on other compounds of early transition metals HSE06 was usually wider than the measured gap, mostly an edge of absorption, by 0.4 to 1.0 eV."}, "values": {"band_gap_eV": 1.56, "gap_type": "direct", "valence_top_at": "M", "conduction_bottom_at": "M", "least_direct_gap_eV": 1.56, "band_gap_with_spin_orbit_eV": 1.56}, "structure": {"cell": {"a": 7.137, "c": 6.431}, "sites": [["Nb", "3d", 0.1356, 0.8644, 0], ["Se", "1a", 0, 0, 0.2918], ["Br", "1b", "1/3", "2/3", 0.7791], ["Br", "3d", 0.5013, 0.4987, 0.2234], ["Br", "3d", 0.8308, 0.1692, 0.738]], "relaxed_in": "r²SCAN+rVV10", "starting_structure": "a calculated one, made by putting other elements into a structure from the Materials Project or the Crystallography Open Database and relaxing it with the learned potential PET-OMat"}, "ground_state": {"method": "r²SCAN+rVV10", "program": "dft", "energy_above_hull_meV_per_atom": 0, "band_gap_eV": 0.91, "magnetic_order": "none"}, "notes_on_the_results": {"notes": ["Spin–orbit coupling doesn't change the gap in r²SCAN on this structure, and so is taken not to change HSE06's."]}, "run_times": {"this_property": ["HSE06 single point with band energies (11 atoms, 80 k-points, bands at 5 k-points): 58 s on 16 vCPUs (Intel Xeon).", "r²SCAN single point, 2 runs (11 atoms): 11 s (48 k-points) and 18 s (162 k-points) on 4 vCPUs (Intel Xeon).", "r²SCAN single point with band energies (11 atoms, 5×5×5 k-mesh, bands at 75 k-points): 18 s on 16 vCPUs (Intel Xeon).", "r²SCAN single point with band energies (11 atoms, 5×5×5 k-mesh, bands at 29 k-points): 24 s on 4 vCPUs (Intel Xeon).", "r²SCAN+SOC single point with band energies (11 atoms, 80 k-points, with a search for the band edges over many further k-points): 45 s on 16 vCPUs (Intel Xeon).", "Together these used 36 vCPU-minutes.", "Of these, the runs added for a study of the band edges with spin–orbit coupling (methods run: r²SCAN, r²SCAN+SOC) used 20 vCPU-minutes.", "A calculation may also rest on runs that weren't added for it."]}}